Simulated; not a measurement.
{"formula": "CoC4N6", "space_group": "Pnnm", "property": "surface energy and band edges", "of": {"face": "(1 0 0)", "termination": "N (out of 3 N), with half a plane of C at 0.41 Å, 2 N (out of 3 N) at 0.72 Å and Co at 1.91 Å beneath it as cut"}, "method": {"name": "r²SCAN on a slab, with HSE06 for the band edges that are marked so", "program": "dft", "known_error": "Magnets with a gap are untested, and on ten faces of other crystals ionisation energies were on average 0.8 eV too low in r²SCAN and 0.4 eV off in HSE06, and up to 1.7 and 1.1 too low."}, "notes": ["The slab was started in the crystal's magnetic order, and no other was tried at the face.", "The band edges are the crystal's own, and leave out the face's states in the gap.", "The moments are sizes, for each element's outermost atoms, however deep those lie. Each is within a sphere whose radius is about 0.4 of its atom's shortest bond, so a change in that bond at the face changes the value by that alone.", "The cut isn't flat, but goes round some atoms.", "The cut breaks 3.8 Co–N (2.18 Å) bonds per nm², for the two new faces together.", "The slab's atoms weren't shaken in DFT, so any distortion that orders the orbitals at the face may have been missed. In our tests with a U on six faces whose ions have a choice of orbitals, shaking lowered two surface energies, by 12 and 23%.", "The slab is bare and stoichiometric. A learned potential (PET-OMat) chose its cut and starting positions, from which r²SCAN relaxed it, with its middle held. A reconstruction may have been missed.", "The remaining notes are on the crystal's structure and ground state.", "r²SCAN can choose the wrong magnetic order, or give one to a crystal that really has none."], "caution": "The crystal's structure or ground state is in some doubt; see the notes after the results.", "structure": {"cell": {"a": 6.029, "b": 7.057, "c": 7.38}, "sites": [["Co", "2a", 0, 0, 0], ["C", "8h", 0.2516, 0.3392, 0.1529], ["N", "4g", 0.1837, 0.2664, 0], ["N", "8h", 0.1964, 0.8945, 0.205]], "relaxed_in": "r²SCAN", "starting_structure": "a measured one from the Crystallography Open Database", "slab": {"atoms": 66, "thickness_A": 18.1, "surface_cell": {"a": 7.06, "b": 7.38, "gamma": 90.0}}}, "values": {"surface_energy_J_per_m2": 0.17, "ionisation_energy_eV": 6.5, "electron_affinity_eV": 5.17, "ionisation_energy_hse06_eV": 7.74, "electron_affinity_hse06_eV": 3.76, "gap_at_face_eV": 1.11, "filled_surface_states_above_valence_top_eV": 0.21, "tensile_surface_stress_averaged_over_directions_N_per_m": 0.2, "outer_atoms_move_out_from_slab_middle_A": {"N": 0.32}, "moment_within_spheres_of_topmost_atoms_μB": {"Co": 2.51}, "their_moment_within_spheres_in_the_crystal_μB": {"Co": 2.56}}, "ground_state": {"method": "r²SCAN", "program": "dft", "energy_above_hull_meV_per_atom": 333, "magnetic_order": "ferromagnetic"}, "notes_on_the_results": {"notes": ["The remaining notes are on the crystal's structure and ground state.", "Without a U, the gap in r²SCAN of a compound with moments on an open d shell can be several times too narrow."]}, "run_times": {"this_property": ["The learned potential PET-OMat, first guess at the structure, which DFT may not use (22 atoms): 15 s on 4 vCPUs (Intel Xeon).", "The learned potential PET-OMat, screening and relaxations of candidate slabs, 4 runs: from 2.1 min (at most 96 atoms, 1 face) to 9.2 min (at most 96 atoms, 11 faces) on 16 vCPUs, summing to 22 min.", "r²SCAN relaxation in a fixed cell, 6 runs (spin-polarised, cell with vacuum): from 43 s (44 atoms, 9 k-points, 7 steps) to 84 s (110 atoms, 9 k-points, 4 steps) on 16 vCPUs (AMD EPYC), summing to 6.4 min.", "r²SCAN single point, 8 runs (spin-polarised): from 13 s (22 atoms, 128 k-points) to 2.1 min (110 atoms, 16 k-points, cell with vacuum) on 16 vCPUs, summing to 6.4 min.", "r²SCAN single point, 4 runs (spin-polarised): from 11 s (22 atoms, 36 k-points) to 68 s (44 atoms, 4 k-points, cell with vacuum) on 4 vCPUs (AMD EPYC), summing to 2.4 min.", "r²SCAN single point with band energies, 3 runs (spin-polarised, cell with vacuum): from 71 s (66 atoms, 9 k-points, bands at 16 k-points) to 3.5 min (110 atoms, 16 k-points, bands at 14 k-points) on 16 vCPUs (AMD EPYC), summing to 6.2 min.", "r²SCAN single point with band energies (22 atoms, 36 k-points, bands at 1 k-point, spin-polarised): 15 s on 4 vCPUs (AMD EPYC).", "HSE06 single point with band energies (22 atoms, 36 k-points, bands at 4 k-points, spin-polarised): 62 s on 16 vCPUs (AMD EPYC).", "HSE06 single point, 3 runs (spin-polarised, cell with vacuum): from 73 s (44 atoms, 4 k-points) to 5.1 min (66 atoms, 6 k-points) on 16 vCPUs (AMD EPYC), summing to 7.8 min.", "Together these used 13 vCPU-hours.", "These runs were for 3 cuts of its faces together."]}}